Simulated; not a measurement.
{"formula": "BaV4O9", "space_group": "P2/c", "property": "infrared spectrum", "method": {"name": "r²SCAN+U (U = 1 eV on V), from the harmonic vibrations at Γ and the Born charges, with those charges from Berry phases, and with the electronic permittivity in PBEsol+U (U = 2.4 eV on V)", "program": "dft", "known_error": "In our tests of r²SCAN on 200 measured infrared and Raman lines of 41 crystals, half of the frequencies were within 1.6% and nine in ten within 7%, soft ones worst, but no intensity was compared with a measurement; none of those tests was on a magnet."}, "notes": ["By symmetry, the optical modes are 20Ag + 22Bg, seen in Raman spectra alone; and 19Au + 20Bu, seen in infrared spectra alone.", "The lines are at their harmonic, transverse frequencies. Stability away from Γ wasn't calculated. Intensities are areas, averaged over directions and for a mole of the formula as it's written. A relative one has the largest as 100, and is null where symmetry forbids the line. Brackets give the direction of the field that is absorbed. Only the main shares of the kinetic energy are given. A line with no motion named may still stretch bonds.", "The remaining notes are on the crystal's structure and ground state.", "r²SCAN+U can choose the wrong magnetic order, or give one to a crystal that really has none.", "A U can give moments to a compound with one d electron that really has none, as it does the metal SrVO₃, and VO₂, whose ions really pair."], "caution": "Some of these results are doubtful; see the notes after them.", "structure": {"cell": {"a": 7.769, "b": 4.975, "c": 9.345, "beta": 111.34}, "sites": [["Ba", "2e", 0, 0.172, 0.25], ["V", "4g", 0.3082, 0.262, 0.6537], ["V", "4g", 0.4315, 0.2489, 0.0495], ["O", "2f", 0.5, 0.4522, 0.25], ["O", "4g", 0.1092, 0.3613, 0.6532], ["O", "4g", 0.2375, 0.0855, 0.057], ["O", "4g", 0.3321, 0.4069, 0.4664], ["O", "4g", 0.418, 0.0804, 0.8545]], "relaxed_in": "r²SCAN+U (U = 1 eV on V)", "starting_structure": "a measured one from the Crystallography Open Database"}, "values": {"infrared_active_lines": 39, "strongest_line_cm-1": 478, "its_intensity_km_per_mol": 2275, "total_intensity_km_per_mol": 12563, "highest_polar_longitudinal_frequency_cm-1": 1001, "lines": [{"frequency_cm-1": 63, "symmetry": "Bg", "relative_intensity": null, "raman_active": true, "kinetic_energy": "Ba 92%"}, {"frequency_cm-1": 67, "symmetry": "Bg", "relative_intensity": null, "raman_active": true, "kinetic_energy": "Ba 97%"}, {"frequency_cm-1": 72, "symmetry": "Ag", "relative_intensity": null, "raman_active": true, "kinetic_energy": "Ba 94%"}, {"frequency_cm-1": 73, "symmetry": "Bu (⊥ b)", "relative_intensity": 4, "raman_active": false, "kinetic_energy": "Ba 71%, V 15%"}, {"frequency_cm-1": 83, "symmetry": "Bu (⊥ b)", "relative_intensity": 11, "raman_active": false, "kinetic_energy": "Ba 70%, O 19%"}, {"frequency_cm-1": 91, "symmetry": "Au (∥ b)", "relative_intensity": 2, "raman_active": false, "kinetic_energy": "Ba 69%, V 19%"}, {"frequency_cm-1": 109, "symmetry": "Au (∥ b)", "relative_intensity": 0, "raman_active": false, "kinetic_energy": "O 56%, V 43%"}, {"frequency_cm-1": 139, "symmetry": "Bg", "relative_intensity": null, "raman_active": true, "kinetic_energy": "V 49%, O 48%"}, {"frequency_cm-1": 149, "symmetry": "Bu (⊥ b)", "relative_intensity": 0, "raman_active": false, "kinetic_energy": "V 61%, O 39%"}, {"frequency_cm-1": 151, "symmetry": "Ag", "relative_intensity": null, "raman_active": true, "kinetic_energy": "V 60%, O 35%"}, {"frequency_cm-1": 172, "symmetry": "Bu (⊥ b)", "relative_intensity": 3, "raman_active": false, "kinetic_energy": "O 81%, V 19%"}, {"frequency_cm-1": 172, "symmetry": "Bg", "relative_intensity": null, "raman_active": true, "kinetic_energy": "V 55%, O 41%"}, {"frequency_cm-1": 175, "symmetry": "Ag", "relative_intensity": null, "raman_active": true, "kinetic_energy": "V 55%, O 45%"}, {"frequency_cm-1": 175, "symmetry": "Bg", "relative_intensity": null, "raman_active": true, "kinetic_energy": "O 56%, V 44%"}, {"frequency_cm-1": 188, "symmetry": "Au (∥ b)", "relative_intensity": 0, "raman_active": false, "kinetic_energy": "V 64%, O 36%"}, {"frequency_cm-1": 197, "symmetry": "Ag", "relative_intensity": null, "raman_active": true, "kinetic_energy": "V 54%, O 46%"}, {"frequency_cm-1": 198, "symmetry": "Bu (⊥ b)", "relative_intensity": 1, "raman_active": false, "kinetic_energy": "O 52%, V 48%"}, {"frequency_cm-1": 204, "symmetry": "Bg", "relative_intensity": null, "raman_active": true, "kinetic_energy": "V 56%, O 43%"}, {"frequency_cm-1": 222, "symmetry": "Au (∥ b)", "relative_intensity": 4, "raman_active": false, "kinetic_energy": "O 76%, V 23%"}, {"frequency_cm-1": 224, "symmetry": "Au (∥ b)", "relative_intensity": 7, "raman_active": false, "kinetic_energy": "O 85%"}, {"frequency_cm-1": 230, "symmetry": "Bu (⊥ b)", "relative_intensity": 0, "raman_active": false, "kinetic_energy": "O 53%, V 46%"}, {"frequency_cm-1": 230, "symmetry": "Ag", "relative_intensity": null, "raman_active": true, "kinetic_energy": "O 78%, V 21%"}, {"frequency_cm-1": 234, "symmetry": "Bg", "relative_intensity": null, "raman_active": true, "kinetic_energy": "O 52%, V 48%"}, {"frequency_cm-1": 239, "symmetry": "Ag", "relative_intensity": null, "raman_active": true, "kinetic_energy": "O 71%, V 29%"}, {"frequency_cm-1": 247, "symmetry": "Bg", "relative_intensity": null, "raman_active": true, "kinetic_energy": "O 50%, V 50%"}, {"frequency_cm-1": 256, "symmetry": "Au (∥ b)", "relative_intensity": 0, "raman_active": false, "kinetic_energy": "O 58%, V 42%"}, {"frequency_cm-1": 263, "symmetry": "Au (∥ b)", "relative_intensity": 0, "raman_active": false, "kinetic_energy": "O 56%, V 44%"}, {"frequency_cm-1": 265, "symmetry": "Ag", "relative_intensity": null, "raman_active": true, "kinetic_energy": "O 71%, V 29%"}, {"frequency_cm-1": 275, "symmetry": "Bg", "relative_intensity": null, "raman_active": true, "kinetic_energy": "O 64%, V 35%"}, {"frequency_cm-1": 279, "symmetry": "Bu (⊥ b)", "relative_intensity": 27, "raman_active": false, "kinetic_energy": "O 56%, V 44%"}, {"frequency_cm-1": 279, "symmetry": "Au (∥ b)", "relative_intensity": 25, "raman_active": false, "kinetic_energy": "O 53%, V 47%"}, {"frequency_cm-1": 282, "symmetry": "Bu (⊥ b)", "relative_intensity": 5, "raman_active": false, "kinetic_energy": "O 80%, V 20%"}, {"frequency_cm-1": 287, "symmetry": "Ag", "relative_intensity": null, "raman_active": true, "kinetic_energy": "V 80%, O 20%"}, {"frequency_cm-1": 311, "symmetry": "Bu (⊥ b)", "relative_intensity": 4, "raman_active": false, "kinetic_energy": "O 78%, V 22%"}, {"frequency_cm-1": 311, "symmetry": "Bg", "relative_intensity": null, "raman_active": true, "kinetic_energy": "O 53%, V 46%"}, {"frequency_cm-1": 328, "symmetry": "Bg", "relative_intensity": null, "raman_active": true, "kinetic_energy": "O 56%, V 44%"}, {"frequency_cm-1": 335, "symmetry": "Ag", "relative_intensity": null, "raman_active": true, "kinetic_energy": "V 59%, O 41%"}, {"frequency_cm-1": 344, "symmetry": "Bu (⊥ b)", "relative_intensity": 0, "raman_active": false, "kinetic_energy": "V 79%, O 21%"}, {"frequency_cm-1": 344, "symmetry": "Ag", "relative_intensity": null, "raman_active": true, "kinetic_energy": "O 63%, V 37%"}, {"frequency_cm-1": 347, "symmetry": "Au (∥ b)", "relative_intensity": 2, "raman_active": false, "kinetic_energy": "V 74%, O 26%"}, {"frequency_cm-1": 371, "symmetry": "Bg", "relative_intensity": null, "raman_active": true, "kinetic_energy": "O 85%"}, {"frequency_cm-1": 387, "symmetry": "Bg", "relative_intensity": null, "raman_active": true, "kinetic_energy": "O 68%, V 32%"}, {"frequency_cm-1": 388, "symmetry": "Au (∥ b)", "relative_intensity": 73, "raman_active": false, "kinetic_energy": "O 58%, V 42%"}, {"frequency_cm-1": 391, "symmetry": "Bu (⊥ b)", "relative_intensity": 2, "raman_active": false, "kinetic_energy": "O 84%, V 16%"}, {"frequency_cm-1": 394, "symmetry": "Ag", "relative_intensity": null, "raman_active": true, "kinetic_energy": "O 58%, V 42%"}, {"frequency_cm-1": 405, "symmetry": "Bg", "relative_intensity": null, "raman_active": true, "kinetic_energy": "O 89%"}, {"frequency_cm-1": 407, "symmetry": "Bu (⊥ b)", "relative_intensity": 8, "raman_active": false, "kinetic_energy": "O 79%, V 21%"}, {"frequency_cm-1": 424, "symmetry": "Au (∥ b)", "relative_intensity": 2, "raman_active": false, "kinetic_energy": "O 83%, V 17%"}, {"frequency_cm-1": 424, "symmetry": "Ag", "relative_intensity": null, "raman_active": true, "kinetic_energy": "O 90%"}, {"frequency_cm-1": 464, "symmetry": "Au (∥ b)", "relative_intensity": 5, "raman_active": false, "kinetic_energy": "O 93%"}, {"frequency_cm-1": 468, "symmetry": "Bg", "relative_intensity": null, "raman_active": true, "kinetic_energy": "O 92%"}, {"frequency_cm-1": 470, "symmetry": "Bu (⊥ b)", "relative_intensity": 7, "raman_active": false, "kinetic_energy": "O 83%, V 17%", "motion": "stretches V–O"}, {"frequency_cm-1": 478, "symmetry": "Bu (⊥ b)", "relative_intensity": 100, "raman_active": false, "kinetic_energy": "O 83%, V 17%"}, {"frequency_cm-1": 481, "symmetry": "Bg", "relative_intensity": null, "raman_active": true, "kinetic_energy": "O 88%", "motion": "stretches V–O"}, {"frequency_cm-1": 482, "symmetry": "Ag", "relative_intensity": null, "raman_active": true, "kinetic_energy": "O 67%, V 33%", "motion": "stretches V–O"}, {"frequency_cm-1": 495, "symmetry": "Ag", "relative_intensity": null, "raman_active": true, "kinetic_energy": "O 93%"}, {"frequency_cm-1": 506, "symmetry": "Au (∥ b)", "relative_intensity": 17, "raman_active": false, "kinetic_energy": "O 92%"}, {"frequency_cm-1": 510, "symmetry": "Bu (⊥ b)", "relative_intensity": 3, "raman_active": false, "kinetic_energy": "O 89%"}, {"frequency_cm-1": 510, "symmetry": "Au (∥ b)", "relative_intensity": 32, "raman_active": false, "kinetic_energy": "O 76%, V 24%"}, {"frequency_cm-1": 522, "symmetry": "Ag", "relative_intensity": null, "raman_active": true, "kinetic_energy": "O 88%"}, {"frequency_cm-1": 531, "symmetry": "Bg", "relative_intensity": null, "raman_active": true, "kinetic_energy": "O 90%"}, {"frequency_cm-1": 537, "symmetry": "Ag", "relative_intensity": null, "raman_active": true, "kinetic_energy": "O 96%"}, {"frequency_cm-1": 537, "symmetry": "Bg", "relative_intensity": null, "raman_active": true, "kinetic_energy": "O 78%, V 22%"}, {"frequency_cm-1": 548, "symmetry": "Bu (⊥ b)", "relative_intensity": 9, "raman_active": false, "kinetic_energy": "O 92%"}, {"frequency_cm-1": 553, "symmetry": "Ag", "relative_intensity": null, "raman_active": true, "kinetic_energy": "O 87%", "motion": "stretches V–O"}, {"frequency_cm-1": 561, "symmetry": "Au (∥ b)", "relative_intensity": 2, "raman_active": false, "kinetic_energy": "O 82%, V 18%"}, {"frequency_cm-1": 570, "symmetry": "Bu (⊥ b)", "relative_intensity": 21, "raman_active": false, "kinetic_energy": "O 91%"}, {"frequency_cm-1": 580, "symmetry": "Au (∥ b)", "relative_intensity": 15, "raman_active": false, "kinetic_energy": "O 90%"}, {"frequency_cm-1": 588, "symmetry": "Bg", "relative_intensity": null, "raman_active": true, "kinetic_energy": "O 95%"}, {"frequency_cm-1": 618, "symmetry": "Ag", "relative_intensity": null, "raman_active": true, "kinetic_energy": "O 91%"}, {"frequency_cm-1": 637, "symmetry": "Bu (⊥ b)", "relative_intensity": 22, "raman_active": false, "kinetic_energy": "O 91%"}, {"frequency_cm-1": 650, "symmetry": "Au (∥ b)", "relative_intensity": 1, "raman_active": false, "kinetic_energy": "O 82%, V 18%"}, {"frequency_cm-1": 673, "symmetry": "Bg", "relative_intensity": null, "raman_active": true, "kinetic_energy": "O 89%"}, {"frequency_cm-1": 714, "symmetry": "Au (∥ b)", "relative_intensity": 10, "raman_active": false, "kinetic_energy": "O 83%, V 17%", "motion": "stretches V–O"}, {"frequency_cm-1": 714, "symmetry": "Bu (⊥ b)", "relative_intensity": 43, "raman_active": false, "kinetic_energy": "O 80%, V 20%", "motion": "stretches V–O"}, {"frequency_cm-1": 744, "symmetry": "Bg", "relative_intensity": null, "raman_active": true, "kinetic_energy": "O 81%, V 19%", "motion": "stretches V–O"}, {"frequency_cm-1": 744, "symmetry": "Ag", "relative_intensity": null, "raman_active": true, "kinetic_energy": "O 82%, V 18%", "motion": "stretches V–O"}, {"frequency_cm-1": 936, "symmetry": "Bu (⊥ b)", "relative_intensity": 74, "raman_active": false, "kinetic_energy": "O 77%, V 23%", "motion": "stretches V–O"}, {"frequency_cm-1": 951, "symmetry": "Bg", "relative_intensity": null, "raman_active": true, "kinetic_energy": "O 76%, V 24%", "motion": "stretches V–O"}, {"frequency_cm-1": 984, "symmetry": "Au (∥ b)", "relative_intensity": 9, "raman_active": false, "kinetic_energy": "O 76%, V 24%", "motion": "stretches V–O"}, {"frequency_cm-1": 999, "symmetry": "Ag", "relative_intensity": null, "raman_active": true, "kinetic_energy": "O 75%, V 25%", "motion": "stretches V–O"}]}, "ground_state": {"method": "r²SCAN+U", "program": "dft", "energy_above_hull_meV_per_atom": 7, "magnetic_order": "antiferromagnetic"}, "notes_on_the_results": {"notes": ["HSE06 gave no electronic permittivity. One of its runs stopped before its end. So PBEsol stood in for HSE06, with a U of 2.4 eV on V. In our tests PBEsol+U's value was 8 to 34% above HSE06's in seven magnets, and 81% in one with a narrow gap, so it doesn't compare well with another crystal's in HSE06.", "The Born charges, as means over directions and each element's atoms, are 3.15 for Ba, 3.86 for V and −2.07 for O.", "The remaining notes are on the crystal's structure and ground state.", "Learned potentials relaxed some other structures of this formula and put them higher, and DFT didn't calculate them, so one may still be lower."]}, "run_times": {"this_property": ["r²SCAN+U finite-difference Γ-point phonons with their ground state (56 atoms, 40 k-points, spin-polarised): 5.7 h on 16 vCPUs (AMD EPYC).", "r²SCAN+U single point with Berry-phase polarisation, 43 runs (56 atoms, 80 k-points, spin-polarised): 7.6 to 13 min each on 32 vCPUs (AMD EPYC), summing to 7.3 h.", "HSE06 single point (56 atoms, 16 k-points, spin-polarised): 60 min on 16 vCPUs (AMD EPYC).", "HSE06 DFPT permittivity and Born charges with their ground state, unfinished (56 atoms, 16 k-points, spin-polarised): 12 h on 32 vCPUs (AMD EPYC).", "PBEsol+U single point, 3 runs (56 atoms, spin-polarised): from 29 s (20 k-points) to 62 s (72 k-points) on 16 vCPUs (AMD EPYC), summing to 2.1 min.", "PBEsol+U search for the lowest filling of the orbitals (56 atoms, 6 k-points, spin-polarised, light settings): 2.3 min on 16 vCPUs (AMD EPYC).", "PBEsol+U single point with band energies, 2 runs (56 atoms, 72 k-points, spin-polarised): 1.9 min (bands at 23 k-points) and 5.2 min (bands at 68 k-points) on 16 vCPUs (AMD EPYC).", "PBEsol+U DFPT permittivity and Born charges with their ground state (56 atoms, 40 k-points, 48-point k-mesh for the field's response in a reduced basis, spin-polarised): 38 min on 32 vCPUs (Intel Xeon).", "Together these used 733 vCPU-hours."]}}